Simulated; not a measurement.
{"formula": "Ag4ZrF10", "space_group": "I4/m", "property": "lattice thermal conductivity", "of": {"temperature_K": 300}, "method": {"name": "harmonic phonons by finite displacements in r²SCAN", "program": "Our DFT code for the forces and phonopy 4.13 for the interpolation, with our own scripts for the force constants and sums", "known_error": "In our tests of r²SCAN, 11 of 136 crystals with a measured structure had an imaginary mode, and in 7 crystals whose lowest mode was at 20i to 73i cm⁻¹, VASP's lay within 9 cm⁻¹ of it."}, "notes": ["The electrons are smeared by 0.15 eV, which weakens any anomaly that comes from the Fermi surface.", "The k-points can move a metal's low modes far: in our tests a denser mesh raised one by half in one metal, and made a large imaginary one real in another.", "The spectrum is that of this magnetic state, and weak moments that the real metal lacks could hide an instability.", "Wavevectors q are in the reciprocal axes of the conventional cell.", "The remaining notes are on the crystal's structure and ground state.", "Without a U, r²SCAN can turn an insulating oxide or halide with moments into a metal.", "r²SCAN can give a metal moments that are too large, or that the real one lacks, and can choose the wrong order."], "caution": "Some of these results are doubtful; see the notes after them.", "values": {"conductivity_W_per_m_K": null}, "structure": {"cell": {"a": 8.623, "c": 5.409}, "sites": [["Ag", "8h", 0.1966, 0.4113, 0], ["Zr", "2a", 0, 0, 0], ["F", "4d", 0, 0.5, 0.25], ["F", "16i", 0.1148, 0.1657, 0.2286]], "relaxed_in": "r²SCAN", "starting_structure": "a calculated one from the Alexandria database"}, "ground_state": {"method": "r²SCAN", "program": "our DFT code", "energy_above_hull_meV_per_atom": 42, "magnetic_order": "ferromagnetic", "kind_of_order_is_decided_in_this_method": false}, "notes_on_the_results": {"notes": ["No conductivity was calculated, since the Boltzmann equation needs every phonon to be real.", "The imaginary modes weren't calculated again with more k-points, although too few can make one where the bands are steep.", "There are imaginary modes at 4 of the 4 wavevectors that were calculated. The lowest calculated mode is 129i cm⁻¹ at q = (1/2, 0, 1/2). It has 97% of its kinetic energy on F, and moves the atoms mostly perpendicular to c. F moves furthest. So in r²SCAN the crystal would distort at 0 K, but that functional can invent such a mode in a magnetic metal. In our test it gave a stable ferromagnet (hcp Co) a mode of about 250i cm⁻¹ in two codes, where PBEsol has a real one at 266 cm⁻¹.", "The remaining notes are on the crystal's structure and ground state.", "The magnetic order is undecided, since the lowest states are too close to rank with confidence.", "The ground state's Fermi level lies about 0.2 eV below a gap of about 2.7 eV, with 2 holes between them for every 15 atoms."]}, "run_times": {"this_property": ["Our DFT code, r²SCAN single point, 60 runs (spin-polarised): from 16 s (15 atoms, 256 k-points) to 1.8 min (30 atoms, 128 k-points) on 16 vCPUs (AMD EPYC), summing to 77 min.", "phonopy, phonon spectrum and thermal properties from given force constants (15 atoms): 3 s on 4 vCPUs (Intel Xeon).", "phonopy, phonon density of states from given force constants (15 atoms): 3 s on 4 vCPUs (Intel Xeon).", "Together these used 21 vCPU-hours."]}}